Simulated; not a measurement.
{"formula": "AgTiF5", "space_group": "Immm", "property": "band gap under pressure", "method": {"name": "r²SCAN, from cells of slightly less and more volume with the shape and atoms relaxed, at 0 K", "program": "dft", "known_error": "In our tests of r²SCAN on nine mostly stiff crystals without moments, the gap's dE/d ln V was on average 1.0 eV from the measured one and its dE/dP 7 meV per GPa, though a soft crystal's error per GPa can be many times that."}, "notes": ["The remaining notes are on the crystal's structure and ground state.", "r²SCAN puts Cu's and Ag's filled d levels too high, so such a compound's gap is typically 1 to 2 eV too narrow, and can close."], "caution": "Some of these results are doubtful; see the notes after them.", "structure": {"cell": {"a": 3.897, "b": 6.775, "c": 8.36}, "sites": [["Ag", "2a", 0, 0, 0], ["Ti", "2c", 0.5, 0.5, 0], ["F", "2d", 0.5, 0, 0.5], ["F", "4h", 0, 0.274, 0.5], ["F", "4i", 0, 0, 0.281]], "relaxed_in": "r²SCAN", "starting_structure": "a calculated one from the Alexandria database"}, "values": {"gap_slope_with_pressure_meV_per_GPa": -99.8, "gap_slope_with_log_volume_eV": 4.59, "least_direct_gap_slope_with_log_volume_eV": 4.55, "hydrostatic_bulk_modulus_GPa": 45.9}, "ground_state": {"method": "r²SCAN", "program": "dft", "energy_above_hull_meV_per_atom": 5, "band_gap_eV": 1.87, "magnetic_order": "none"}, "notes_on_the_results": {"notes": ["With 2% less and more volume (steps of 0.02 in ln V), and the shape and atoms relaxed, the pressure changes by +0.98 and −0.86 GPa, which is a bulk modulus of 45.9 GPa. Each 1% of volume changes a by 0.10%, b by 0.65% and c by 0.25%.", "The r²SCAN gap changes by −89 meV when squeezed and by +95 meV when stretched, so dE/d ln V is 4.59 eV and dE/dP is −99.8 meV per GPa.", "The least direct gap changes by −88 meV when squeezed and by +94 meV when stretched, so its dE/d ln V is 4.55 eV and its dE/dP is −99.1 meV per GPa.", "Its elastic constants didn't settle whether the structure is mechanically stable, and these results are for it with its symmetry kept."]}, "run_times": {"this_property": ["r²SCAN relaxation in a fixed cell, 6 runs (7 atoms, 360 k-points): from 5 s (1 step) to 11 s (4 steps) on 16 vCPUs (AMD EPYC), summing to 45 s.", "r²SCAN single point with band energies, 3 runs (7 atoms, 96 k-points, bands at 55 k-points): 6 to 7 s each on 4 vCPUs (AMD EPYC), summing to 19 s.", "Together these used 13 vCPU-minutes."]}}